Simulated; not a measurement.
{"formula": "Sr2CaPdPt8", "space_group": "R-3m", "property": "relaxed structure and formation energy", "method": {"name": "r²SCAN", "program": "our DFT code", "known_error": "On alloys and other crystals with few anions or none in our tests, it missed measured formation enthalpies by 0.05 eV per atom and volumes by 1.5% on average. Its competing phases and elements may have used any of our builds. Put on one zero, their energies agreed within 0.13 meV per atom in nine of ten, but about one magnetic run in fifty ended in another state."}, "notes": ["A learned potential took the relaxation's first steps, and DFT finished it. No distortion of lower symmetry was looked for, except any that an order of spins or orbitals brings, so the crystal may be unstable against one.", "The values with spin–orbit coupling rest on a further run, with no atom moved. All the others leave it out. In our tests on six compounds, our DFT code and VASP differed by 0.01 eV per atom on average in the coupling's effect on the formation energy.", "The hull is built from a list of measured and predicted phases of these elements, in the same method. Most of those were relaxed by a learned potential and then loosely by DFT, which in a few left the potential's cell as it was.", "In our tests the cohesive energies of 22 transition metals missed by 0.4 eV per atom on average, and a compound carries its elements' errors in proportion.", "The states at the Fermi level are averaged over about 0.1 eV.", "A label such as Pt1 counts that element's sites, in the structure's order.", "The formation energy is relative to fcc Sr (ferromagnetic in r²SCAN, unlike the real metal; the moments lower that metal by about 8 meV per Sr atom), fcc Ca, fcc Pd (ferromagnetic in r²SCAN, unlike the real metal; the moments lower that metal by about 10 meV per Pd atom) and fcc Pt.", "Our list of phases has no other structure of this formula, so none was compared."], "values": {"formation_energy_eV_per_atom": -0.736, "energy_above_hull_meV_per_atom": 71, "cohesive_energy_eV_per_atom": 5.34, "band_gap_eV": 0.0, "states_at_fermi_level_per_eV_per_atom": 0.64, "unenhanced_sommerfeld_coefficient_mJ_per_K2_per_mol_of_atoms": 1.5, "density_g_per_cm3": 13.68, "volume_Å3_per_atom": 19.04, "magnetic_order": "none", "formation_energy_with_spin_orbit_eV_per_atom": -0.711, "band_gap_with_spin_orbit_eV": 0.0, "states_at_fermi_level_with_spin_orbit_per_eV_per_atom": 0.64, "dimensions_of_bonding": 3, "is_polar": false, "nearest_neighbours_Å": {"Pt–Pt": 2.67, "Pd–Pt": 2.77, "Ca–Pt": 3.14, "Sr–Pt": 3.14}, "neighbours": {"Sr": "9 Pt (6 at 3.14 and 3 at 3.36 Å), 3 Pd at 3.22 Å, 3 Sr at 3.44 Å and 1 Ca at 3.76 Å", "Ca": "18 Pt (6 at 3.14 and 12 at 3.49 Å) and 2 Sr at 3.76 Å", "Pd": "6 Pt at 2.77 Å and 6 Sr at 3.22 Å [icosahedron]", "Pt1": "9 Pt (3 at 2.67, 3 at 2.72 and 3 at 3.14 Å) and 3 Ca at 3.14 Å", "Pt2": "6 Pt at 2.67 to 2.73 Å, 1 Pd at 2.77 Å, 3 Sr (2 at 3.14 and 1 at 3.36 Å) and 2 Ca at 3.49 Å [icosahedron]"}, "lowest_mixture_of_other_formulas": [{"formula": "SrPt3", "space_group": "R-3m", "share_of_atoms": 0.5, "formation_energy_eV_per_atom": -0.782, "structure_is_from": "OQMD"}, {"formula": "SrCa2Pd2Pt7", "space_group": "R-3m", "share_of_atoms": 0.5, "formation_energy_eV_per_atom": -0.831, "structure_is_from": "OQMD"}], "energy_above_that_mixture_meV_per_atom": 71}, "structure": {"cell": {"a": 5.437, "c": 26.782}, "sites": [["Sr", "6c", 0, 0, 0.1403], ["Ca", "3a", 0, 0, 0], ["Pd", "3b", 0, 0, 0.5], ["Pt", "6c", 0, 0, 0.3325], ["Pt", "18h", 0.1658, 0.8342, 0.2515]], "relaxed_in": "r²SCAN", "before_relaxation": {"source": "a calculated one from the Open Quantum Materials Database", "space_group": "R-3m", "cell": {"a": 5.478, "c": 27.034}, "sites": [["Sr", "6c", 0, 0, 0.1403], ["Ca", "3a", 0, 0, 0], ["Pd", "3b", 0, 0, 0.5], ["Pt", "6c", 0, 0, 0.3325], ["Pt", "18h", 0.1659, 0.8341, 0.2514]]}}, "notes_on_the_results": {"notes": ["No lower state came from starting with parallel or opposed spins."]}, "run_times": {"relaxation_and_ground_state": ["The learned potential PET-MAD, first guess at the structure, which DFT may not use (12 atoms): 12 s on 4 vCPUs (AMD EPYC).", "Our DFT code, r²SCAN single point, 9 runs (12 atoms): from 16 s (49 k-points, spin-polarised) to 57 s (196 k-points, spin-polarised, light settings) on 4 vCPUs (Intel Xeon), summing to 5.1 min.", "Our DFT code, r²SCAN single point, 3 runs (spin-polarised, light settings): from 19 s to 31 s (both of those: 12 atoms, 196 k-points) on 16 vCPUs (Intel Xeon), summing to 74 s.", "Our DFT code, r²SCAN relaxation (12 atoms, 196 k-points, 4 steps): 6 s on 16 vCPUs (AMD EPYC).", "Our DFT code, r²SCAN single point with band energies (12 atoms, 196 k-points, bands at 98 k-points): 30 s on 16 vCPUs (Intel Xeon).", "Our DFT code, r²SCAN single point with density of states (12 atoms, 108 k-points, 864-point k-mesh for the density of states): 11 s on 16 vCPUs (Intel Xeon).", "Our DFT code, r²SCAN+SOC single point with density of states (12 atoms, 108 k-points, 864-point k-mesh for the density of states): 27 s on 16 vCPUs (AMD EPYC).", "Together these used 61 vCPU-minutes."]}}